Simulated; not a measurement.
{"formula": "ZrFe3Zn9", "space_group": "C2/m", "property": "magnetocrystalline anisotropy and orbital moments", "method": {"name": "r²SCAN with spin–orbit coupling, in the projected form, by second variation, summed by tetrahedra, without the spins' canting", "program": "dft", "known_error": "On 20 ferromagnetic metals in our tests, given their measured structures and orders, it had the measured easy direction for 16 and the anisotropy constant within a factor of two for 10, but another order can reverse its sign. r²SCAN has no unique form for spins that can tilt. On 60 random magnets with small cells, in the DFT code but with smearing, older PAW data and coarser k-meshes, the spin–orbit part in its multicollinear form, which we trust less, differed from the projected form's by a median of 21%, and had the other sign for 6."}, "notes": ["The anisotropy is for 0 K, and includes the dipolar energy. We haven't tested the orbital moments against measurements.", "The remaining notes are on the crystal's structure and ground state.", "r²SCAN puts the magnetic metals Cr, Fe and Co too low in energy beside many of their compounds, so one that has been made can seem unstable, most of all where that element is among its competing phases.", "r²SCAN can give a metal moments that are too large, or that the real one lacks, and can choose the wrong order."], "structure": {"cell": {"a": 5.024, "b": 12.151, "c": 6.521, "beta": 111.74}, "sites": [["Zr", "2a", 0, 0, 0], ["Fe", "2c", 0, 0, 0.5], ["Fe", "4e", 0.25, 0.25, 0], ["Zn", "2d", 0, 0.5, 0.5], ["Zn", "8j", 0.1095, 0.3905, 0.217], ["Zn", "8j", 0.1577, 0.1722, 0.3398]], "relaxed_in": "r²SCAN", "starting_structure": "a calculated one from the Alexandria database"}, "values": {"anisotropy_constant_MJ_per_m3": 0.14, "anisotropy_energy_meV_per_magnetic_atom": 0.053, "easy_axis": "[0.92 0 1]", "hard_axis": "[1 0 −0.35]", "direction_is_clear_of_the_k_point_error": true, "spin_magnetisation_T": 0.16, "orbital_moments_μB": {"spins along [0.92 0 1]": {"Fe1": 0.07, "Fe2": 0.056}, "spins along b": {"Fe1": 0.065, "Fe2": 0.049}}}, "ground_state": {"method": "r²SCAN", "program": "dft", "energy_above_hull_meV_per_atom": 76, "magnetic_order": "ferrimagnetic"}, "notes_on_the_results": {"notes": ["In the calculated order, spins are parallel out to 2.51 Å, and opposed in all of the Fe1–Fe2 pairs at 4.29 Å and in all at 4.95 Å. An element's sites are numbered as they come in the structure. The real crystal's pattern can be another.", "Spin–orbit coupling is added to the collinear state by second variation. In r²SCAN the spin moments within atomic spheres are Fe1 −2.67, Fe2 2.67 μB.", "The easiest direction is [0.92 0 1]. Spins along b cost 0.053 meV per magnetic atom more, and along [1 0 −0.35], the hardest, 0.142. The barrier between the first two is K = 0.138 MJ/m³, to within about 0.006 from the k-points and how they are summed.", "In meV per magnetic atom, the energy along b less that along [0.92 0 1] is made of +0.043 from spin–orbit coupling in second variation with smearing, +0.002 from removing the smearing and +0.008 from the dipolar fields between the atoms (without a sample's shape). Half the change in each element's spin–orbit energy is Zr +0.001, Fe +0.069, Zn −0.027. That splits what two elements cause together equally between them, and would add up to the first part if second order were exact.", "Orbital moments are means over a site's atoms, projected on orthogonalised (Löwdin) atomic orbitals, in second variation, and positive where parallel to the atom's spin.", "The anisotropy field 2|K|/M would be 2.20 T and the hardness 2.64, but no field, magnetic hardness or energy product is given as a value where μ₀M is under 0.2 T.", "The dipolar part is summed over the spin density of the run without spin–orbit coupling. It leaves out each atom's field on itself, taking an atom to be all the points that lie nearest to it.", "In its projected form, r²SCAN sees the spin density only along the direction that is being tested, so a tilt of the spins away from that direction has no exchange field. Symmetry lets the spins cant when they lie along some of these directions. The projected form leaves out the energy of that canting, which can exceed the whole anisotropy, and reverse its sign.", "The finest k-mesh has 1,920 points. The directions' energies are summed on it by tetrahedra, which have no smearing but converge more slowly with the k-mesh. The density, the spin and orbital moments and the elements' shares have a Gaussian smearing of 0.1 eV. The PAW data and the cutoff, of 561 eV, are the defaults of the DFT code."]}, "run_times": {"this_property": ["r²SCAN single point (13 atoms, 240 k-points, spin-polarised): 20 s on 8 vCPUs (AMD EPYC).", "NumPy and SciPy, dipolar sum over the spin density: 3 s on 8 vCPUs (AMD EPYC).", "r²SCAN single point with force-theorem magnetic anisotropy, continued from the converged state (13 atoms, 240 k-points, 1,920-point k-mesh for the non-self-consistent bands, spin-polarised): 3.6 min on 8 vCPUs (AMD EPYC).", "Together these used 32 vCPU-minutes."]}}